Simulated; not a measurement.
{"formula": "TaAs", "space_group": "I4_1md", "property": "pair of antisites", "of": {"defect": "As and Ta on each other's sites", "charge": 0}, "method": {"name": "r²SCAN supercell, relaxed in a fixed cell", "program": "our DFT code", "known_error": "It wasn't checked against measurement; in our tests larger cells changed it by up to 0.52 eV, and may change it by more where the two atoms aren't neighbours or leave their sites."}, "notes": ["Two nearby atoms of unlike elements, from among As and Ta, were exchanged in a supercell of 48 atoms that repeats every 9.7 Å, and all atoms were relaxed in the fixed cell.", "The values leave out spin–orbit coupling."], "caution": "The crystal's structure or ground state is in some doubt; see the notes after the results.", "structure": {"cell": {"a": 3.442, "c": 11.713}, "sites": [["Ta", "4a", 0, 0, 0], ["As", "4a", 0, 0, 0.4174]], "relaxed_in": "r²SCAN", "starting_structure": "a calculated one from the Materials Project"}, "values": {"energy_to_exchange_two_nearby_atoms_eV": 6.01}, "ground_state": {"method": "r²SCAN", "program": "our DFT code", "energy_above_hull_meV_per_atom": 0, "magnetic_order": "none"}, "notes_on_the_results": {"notes": ["The cheapest pair is As–Ta (2.62 Å), whose exchange takes 6.01 eV.", "The mean distance to the atoms that were nearest to each site goes from 2.62 to 2.91 Å with Ta on As's site (1 As and 5 Ta, which end at 2.55 to 3.35 Å) and from 2.62 to 2.67 Å with As on Ta's site (1 Ta and 5 As, which end at 2.39 to 3.32 Å). The distances that shorten by 0.4 Å or more, to under 3.6 Å, are 2 As–Ta from 3.42 to 2.62 Å, 1 As–Ta from 3.44 to 2.72 Å, 2 As–Ta from 3.42 to 2.87 Å, 1 As–As from 4.32 to 3.38 Å and 1 As–As from 4.32 to 3.50 Å. In all, 1 As and 1 Ta move by 1.0 to 1.1 Å.", "A learned potential (PET-OMat) gave DFT its first guesses, and found no other low minimum by pushing the atoms around this pair, leaving aside any in which it goes back. Also relaxed: As–Ta (2.61 Å), 0.86 eV higher.", "The remaining notes are on the crystal's structure and ground state.", "Only estimates put some other structures of this formula higher, so one may still be lower. They rest partly on a stored DFT result in VASP's r²SCAN, shifted by a fit to the scale of our DFT code's r²SCAN, and partly on a structure that a learned potential relaxed, and DFT didn't.", "The ground state's bands, in r²SCAN, touch or overlap only slightly, and that functional can close a real gap."]}, "run_times": {"this_property": ["The learned potential PET-OMat, relaxations of a supercell with an antisite pair, 2 runs (48 atoms, 1 defect position): 20 to 32 s each on 16 vCPUs.", "Our DFT code, r²SCAN relaxation in a fixed cell, 4 runs (48 atoms, 3×3×3 k-mesh): from 4.2 min (3 steps) to 12 min (4 steps) on 16 vCPUs, summing to 29 min.", "Our DFT code, r²SCAN single point, 7 runs: from 15 s (4 atoms, 2,304 k-points) to 23 min (48 atoms, 192 k-points) on 16 vCPUs, summing to 60 min.", "Our DFT code, r²SCAN single point (4 atoms, 324 k-points): 8 s on 4 vCPUs (Intel Xeon).", "Together these used 24 vCPU-hours.", "Its runs, timed or not, include those on the perfect crystal."]}}